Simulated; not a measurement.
{"formula": "NbCoRu", "space_group": "C2/m", "property": "Mössbauer parameters", "of": {"nucleus": "99Ru"}, "method": {"name": "r²SCAN", "program": "dft", "known_error": "In our tests its isomer shifts missed 11 measured ones by 0.06 mm/s on average, of a range of 1.9."}, "notes": ["The parameters are for atoms at rest. Velocities are for the γ ray of 89.4 keV. The coupling is eQVzz, for the excited level's tabulated quadrupole moment Q of +231 mb (Stone, IAEA, INDC(NDS)-0833, 2021). A site's number counts its element's sites in the structure's order.", "The hyperfine field rests on the calculated magnetic order, leaves out its orbital and dipolar parts, which can be as large, and isn't given as a value. In our tests on two oxides, with parallel spins, it was 0.9 and 2.9 times the measured one.", "The isomer shift is against Ru metal, from the density at the nucleus by a straight line that is fitted to the measured shifts of 11 sites. Four of those are complex ions, which we calculated in salts of our own choice. We haven't compared this nucleus's calculated couplings with measured ones.", "The gradients are those of the magnetic state, whose order, uneven filling of the orbitals or slight distortion can give a site a gradient or an asymmetry that the structure's symmetry forbids.", "The remaining notes are on the crystal's structure and ground state.", "r²SCAN puts the magnetic metals Cr, Fe and Co too low in energy beside many of their compounds, so one that has been made can seem unstable, most of all where that element is among its competing phases.", "r²SCAN can give a metal moments that are too large, or that the real one lacks, and can choose the wrong order."], "caution": "The crystal's structure or ground state is in some doubt; see the notes after the results.", "structure": {"cell": {"a": 8.158, "b": 3.897, "c": 5.452, "beta": 103.82}, "sites": [["Nb", "4i", 0.3485, 0, 0.1986], ["Co", "4i", 0.3252, 0, 0.6684], ["Ru", "2a", 0, 0, 0], ["Ru", "2c", 0, 0, 0.5]], "relaxed_in": "r²SCAN", "starting_structure": "a calculated one from the Alexandria database"}, "values": {"sites": {"Ru1": {"isomer_shift_mm_per_s": 0.07, "quadrupole_coupling_mm_per_s": -0.47, "Vzz_1e21_V_per_m2": -6.04, "asymmetry": 0.43, "Vzz_axis": "at 77° to its shortest bond (to Nb)", "contact_hyperfine_field_T": null}, "Ru2": {"isomer_shift_mm_per_s": 0.06, "quadrupole_coupling_mm_per_s": -0.44, "Vzz_1e21_V_per_m2": -5.7, "asymmetry": 0.66, "Vzz_axis": "at 71° to its shortest bond (to Co)", "contact_hyperfine_field_T": null}}, "mean_isomer_shift_mm_per_s": 0.07}, "ground_state": {"method": "r²SCAN", "program": "dft", "energy_above_hull_meV_per_atom": 104, "magnetic_order": "antiferromagnetic"}, "notes_on_the_results": {"notes": ["At Ru1 the calculation gives a contact hyperfine field of zero.", "At Ru2 the calculation gives a contact hyperfine field of size 5.0 T.", "By Löwdin's projections, Ru1's d orbitals hold 7.35 electrons, and dxy + dx²−y² − (dxz + dyz)/2 − dz² is +0.02, with z along the axis of Vzz; Ru2's d orbitals hold 7.35 electrons, and dxy + dx²−y² − (dxz + dyz)/2 − dz² is −0.07, with z along the axis of Vzz. These counts move charge from anions to cations, so they compare only between sites with like neighbours, and to about 0.03 electron. A positive imbalance makes Vzz more positive, but uneven p orbitals, which aren't counted, often outweigh it.", "The remaining notes are on the crystal's structure and ground state.", "Another structure of this formula, one from OQMD in space group P6_3/mmc, lies 68 meV per atom below the crystal.", "In its magnetic order, a distortion strains the crystal by up to 0.4% and shifts atoms by up to 0.02 Å, which is averaged out in the structure that is given."]}, "run_times": {"this_property": ["r²SCAN single point with electric field gradients, 6 runs (12 atoms, spin-polarised): from 90 s (616 k-points) to 4.5 min (1,120 k-points) on 16 vCPUs (Intel Xeon), summing to 17 min.", "r²SCAN single point, 2 runs (12 atoms, 648 k-points, spin-polarised): 1.9 to 2.4 min each on 16 vCPUs (Intel Xeon).", "Together these used 5.7 vCPU-hours."]}}